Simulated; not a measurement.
{"formula": "Y2WO6", "space_group": "P4_2/mnm", "property": "orbital make-up of the electronic states", "method": {"name": "r²SCAN, with Löwdin's projections of the states", "program": "our DFT code", "known_error": "In our tests on 61 crystals, our DFT code and VASP agreed within 0.05 eV on a centre and 1 point on a share nine times in ten, but another choice of orbitals often changes a share by 10 to 60% of itself, and typically moves a centre by 0.1 eV, or by 0.3 for an early metal's d and 0.7 for a metal's p."}, "notes": ["Our DFT code projects the states on free atoms' orbitals, made orthogonal by Löwdin's method, and our own script averages over energy, so counts and shares are approximate.", "A shell's centre is the mean energy of the middle 80% of its filled states, over all its element's atoms, and its marks are the means around their 10% and 90% points. Its count includes its share of the bonds, so a formally empty shell has one too.", "What a shell has below the lowest energy that is counted, as in the 2s bands of N, O and F, is left out, so its count can be short.", "Energies are from the valence-band top, and states are counted down to −12 eV. A shell may have gaps between its marks, so its centre is a mean and needn't be a level. Weight in a distant band can pull a mark far out, and the centre too.", "The shares of the highest filled and the lowest empty state are means over any states that are degenerate with them. Those within 0.3 eV can differ, since a flatter band nearby can outweigh that state.", "The rest of the states lies in shells that aren't named, such as most elements' outer s, or in no orbital, as between the atoms. Most metals' empty p shells aren't projected on, so their neighbours' counts and shares take in part of that weight.", "The d shell of Y is wide enough to take in part of the neighbours' states, so its weight in the filled states can be too high.", "These states are calculated without spin–orbit coupling, which would split W 5d.", "The remaining notes are on the crystal's structure and ground state.", "In a wide-gap oxide of Ti, V, Nb, Ta, Mo or W, the gap in r²SCAN is typically 0 to 15% below the measured edge of absorption, by our tests."], "values": {"filled_shells": {"Y 4d": {"electrons_per_atom": 1.1, "centre_eV": -2.93, "lower_mark_eV": -4.8, "upper_mark_eV": -1.2}, "W 5d": {"electrons_per_atom": 3.0, "centre_eV": -4.38, "lower_mark_eV": -5.1, "upper_mark_eV": -3.2}, "O 2p": {"electrons_per_atom": 4.9, "centre_eV": -2.32, "lower_mark_eV": -4.6, "upper_mark_eV": -0.7}}, "shares_within_0.3_eV_of_the_valence_band_top_percent": {"O 2p": 98, "Y 4d": 1, "the rest": 1}, "shares_within_0.3_eV_of_the_conduction_band_bottom_percent": {"W 5d": 61, "O 2p": 19, "Y 4d": 17, "the rest": 3}, "shares_of_the_highest_filled_state_percent": {"O 2p": 99}, "shares_of_the_lowest_empty_state_percent": {"W 5d": 59, "Y 4d": 24, "O 2p": 16, "the rest": 1}}, "structure": {"cell": {"a": 4.957, "c": 9.911}, "sites": [["Y", "4e", 0, 0, 0.3325], ["W", "2a", 0, 0, 0], ["O", "4f", 0.2748, 0.2748, 0], ["O", "8j", 0.3161, 0.3161, 0.3554]], "relaxed_in": "r²SCAN", "starting_structure": "a calculated one from the Alexandria database"}, "ground_state": {"method": "r²SCAN", "program": "our DFT code", "energy_above_hull_meV_per_atom": 95, "magnetic_order": "none"}, "notes_on_the_results": {"notes": ["The remaining notes are on the crystal's structure and ground state.", "The crystal lies 95 meV per atom above another structure of this formula, one from the Materials Project in space group P2/c."]}, "run_times": {"this_property": ["Our DFT code, r²SCAN single point with density of states (18 atoms, 75 k-points, 726-point k-mesh for the density of states): 15 s on 16 vCPUs (AMD EPYC)."]}}